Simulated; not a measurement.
{"material": "amorphous Co₅₆B₃₁W₁₃", "nominal_atomic_percent": {"B": 31.0, "Co": 56.0, "W": 13.0}, "how_its_cells_were_made": "The learned potential PET-OMat-S 1.0 cooled 4 melts of about 100 atoms (starting temperature 3400 to 4200 K) at 93 to 110 K/ps, with its pressure corrected to DFT's, to 45% of their starting temperature, and then to 300 K in a few ps. VASP, in r²SCAN at one k-point, with collinear spin from a ferromagnetic start, then relaxed each glass's atoms and volume at 0 K. So fast a quench leaves more disorder than a real glass has, and the composition may really crystallise or unmix.", "cell": "Number 4 of 4. One cell's values scatter about the glass's.", "atoms_in_the_cell": {"B": 31, "Co": 57, "W": 13}, "structure": {"method": "A learned potential's quench, relaxed in r²SCAN by VASP.", "cubic_cell_side_angstrom": 9.938, "positions_angstrom": {"B": [[0.33, 6.45, 8.44], [6.45, 8.44, 7.0], [1.58, 0.41, 6.14], [8.28, 5.71, 6.4], [0.83, 8.89, 1.66], [6.21, 4.36, 8.51], [2.34, 6.35, 9.46], [6.7, 4.27, 6.76], [5.7, 4.62, 1.45], [8.02, 1.99, 1.38], [6.22, 0.86, 3.86], [3.54, 0.52, 9.9], [8.44, 5.32, 0.65], [0.86, 3.15, 0.38], [5.21, 7.42, 9.59], [1.76, 6.68, 5.53], [2.57, 1.85, 2.76], [5.19, 2.37, 3.77], [8.07, 8.38, 3.42], [1.59, 1.59, 7.46], [4.1, 1.34, 1.67], [7.27, 6.88, 3.4], [9.85, 0.44, 5.29], [1.21, 2.71, 3.82], [8.53, 1.59, 6.09], [8.81, 9.46, 8.76], [9.2, 2.57, 7.48], [3.5, 6.45, 6.14], [1.75, 5.24, 8.27], [4.59, 7.74, 1.34], [1.03, 5.79, 3.11]], "Co": [[7.39, 2.99, 3.51], [9.32, 4.35, 3.62], [8.47, 3.62, 5.87], [1.54, 7.89, 3.72], [5.39, 6.44, 2.66], [2.68, 4.19, 9.79], [3.09, 2.02, 8.47], [3.37, 8.28, 9.61], [5.41, 4.27, 3.57], [8.96, 9.32, 0.77], [6.99, 0.86, 9.84], [7.46, 0.2, 7.3], [7.66, 0.34, 2.45], [2.64, 9.65, 7.72], [7.42, 5.16, 2.34], [5.51, 9.61, 5.66], [3.85, 8.21, 3.14], [6.79, 8.48, 8.99], [4.18, 5.85, 0.67], [4.89, 4.88, 5.8], [9.27, 1.88, 4.01], [7.39, 7.75, 5.37], [6.56, 6.34, 7.32], [6.04, 8.76, 3.44], [1.72, 0.64, 4.18], [4.89, 3.17, 7.45], [8.87, 7.63, 7.33], [8.6, 7.1, 9.58], [5.15, 9.63, 0.94], [0.51, 5.31, 0.18], [4.6, 7.96, 7.44], [2.65, 9.73, 1.8], [7.16, 3.55, 0.38], [9.72, 9.35, 3.42], [2.53, 2.09, 0.82], [1.64, 3.99, 2.29], [0.79, 2.39, 5.85], [3.5, 1.38, 6.09], [7.07, 5.33, 4.82], [9.11, 1.84, 9.47], [3.27, 3.06, 4.32], [7.85, 0.09, 4.85], [6.98, 7.86, 1.4], [9.2, 3.6, 1.51], [9.83, 0.54, 7.34], [4.18, 0.68, 3.65], [0.88, 7.88, 9.75], [3.96, 3.74, 1.92], [0.57, 8.55, 5.83], [5.17, 7.15, 5.09], [0.41, 5.45, 6.73], [1.33, 4.57, 4.74], [5.96, 1.95, 2.0], [6.51, 5.87, 9.86], [2.13, 7.2, 7.52], [0.83, 3.38, 8.3], [7.2, 2.55, 8.03]], "W": [[2.7, 3.91, 6.74], [3.28, 5.73, 3.96], [9.39, 7.02, 2.01], [1.19, 0.36, 9.55], [9.43, 6.63, 4.67], [3.15, 8.69, 5.48], [0.4, 1.36, 1.91], [4.97, 2.69, 9.83], [6.21, 2.14, 5.72], [2.26, 6.94, 1.66], [4.2, 5.64, 8.23], [5.08, 0.52, 8.05], [8.51, 4.72, 8.38]]}}, "density": {"method": "The volume that VASP's r²SCAN gave after the learned potential's quench.", "known_error": "Against 31 measured amorphous metals it was 3% high on average, and its root-mean-square error in a change was 9%.", "g_per_cm3": 10.3}}